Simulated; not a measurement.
{"formula": "Cs2KAlP2", "space_group": "Ibam", "property": "relaxed structure and formation energy", "method": {"name": "r²SCAN+rVV10", "program": "dft"}, "notes": ["A learned potential took the relaxation's first steps, and DFT finished it. No distortion of lower symmetry was looked for, except any that an order of spins or orbitals brings, so the crystal may be unstable against one.", "The hull is built from a list of measured and predicted phases of these elements, in the same method. Most of those were relaxed by a learned potential and then loosely by DFT, which in a few left the potential's cell as it was.", "The formation energy is relative to bcc Cs, bcc K, fcc Al and black P (measured enthalpies usually start from red P or else from white P, which lies higher).", "Our list of phases has no other structure of this formula, so none was compared.", "The gap in r²SCAN+rVV10 is typically 20 to 30% too narrow, by our tests."], "structure": {"cell": {"a": 7.417, "b": 15.579, "c": 6.519}, "sites": [["Cs", "8j", 0.247, 0.3226, 0], ["K", "4a", 0, 0, 0.25], ["Al", "4b", 0.5, 0, 0.25], ["P", "8j", 0.1753, 0.5825, 0]], "relaxed_in": "r²SCAN+rVV10", "before_relaxation": {"source": "a calculated one from the Alexandria database", "space_group": "Ibam", "cell": {"a": 7.636, "b": 16.034, "c": 6.592}, "sites": [["Cs", "8j", 0.2269, 0.325, 0], ["K", "4a", 0, 0, 0.25], ["Al", "4b", 0.5, 0, 0.25], ["P", "8j", 0.1747, 0.579, 0]]}}, "values": {"formation_energy_eV_per_atom": -0.669, "energy_above_hull_meV_per_atom": 0, "cohesive_energy_eV_per_atom": 2.89, "band_gap_eV": 1.52, "gap_is_direct": true, "least_direct_gap_eV": 1.52, "density_g_per_cm3": 3.47, "volume_Å3_per_atom": 31.38, "magnetic_order": "none", "dimensions_of_bonding": 3, "is_polar": false, "nearest_neighbours_Å": {"Al–P": 2.45, "K–P": 3.18, "Cs–P": 3.46}, "neighbours": {"Cs": "4 P (1 at 3.46, 2 at 3.62 and 1 at 3.78 Å), 2 Al at 3.69 Å and 2 K at 3.72 Å [1 more P at 4.08 Å]", "K": "4 P at 3.18 Å [KP₄, with angles of 82, 118 and 132°]", "Al": "4 P at 2.45 Å [AlP₄ tetrahedron, angles 97 to 117°]", "P": "2 Al at 2.45 Å (83° apart), 2 K at 3.18 Å and 4 Cs (1 at 3.46, 2 at 3.62 and 1 at 3.78 Å)"}, "shortest_distances_of_other_pairs_Å": {"K–K": 3.26, "Al–Al": 3.26, "K–Al": 3.71, "Cs–Cs": 3.97}, "lowest_mixture_of_other_formulas": [{"formula": "Cs3Al2P3", "space_group": "P2_1/m", "share_of_atoms": 0.508, "formation_energy_eV_per_atom": -0.757, "structure_is_by_analogy": true}, {"formula": "Cs6K3AlP4", "space_group": "P6_3/mmc", "share_of_atoms": 0.333, "formation_energy_eV_per_atom": -0.527, "structure_is_by_analogy": true}, {"formula": "K6AlP3", "space_group": "P2_1/m", "share_of_atoms": 0.159, "formation_energy_eV_per_atom": -0.549, "structure_is_by_analogy": true}], "energy_above_that_mixture_meV_per_atom": -22}, "notes_on_the_results": {"notes": ["Through its 4 P, Al shares edges with 2 Al. That count leaves out Cs and K.", "The relaxed crystal is itself among the listed phases, one from Alexandria.", "No moments survive from a start with parallel spins.", "The band gap is direct, at Γ."], "on_the_method": {"known_error": "On compounds with a large volume per atom in our tests, it missed measured formation enthalpies by 0.06 eV per atom and volumes by 1.7% on average. Its competing phases and elements may have used any of our builds. Put on one zero, their energies agreed within 0.13 meV per atom in nine of ten, but about one magnetic run in fifty ended in another state."}}, "run_times": {"relaxation_and_ground_state": ["The learned potential PET-MAD, first guess at the structure, which DFT may not use (12 atoms): 16 s on 4 vCPUs (AMD EPYC).", "r²SCAN+rVV10 single point, 2 runs (12 atoms): 11 s (120 k-points) and 15 s (32 k-points, spin-polarised) on 4 vCPUs.", "r²SCAN+rVV10 relaxation (12 atoms, 32 k-points, 6 steps): 7 s on 16 vCPUs (AMD EPYC).", "r²SCAN+rVV10 single point with band energies (12 atoms, 32 k-points, bands at 60 k-points): 9 s on 16 vCPUs (AMD EPYC).", "r²SCAN+rVV10 single point with band energies (12 atoms, 32 k-points, bands at 9 k-points): 9 s on 4 vCPUs (Intel Xeon).", "Together these used 7.7 vCPU-minutes."]}}